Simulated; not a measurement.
{"formula": "LiTl3U2S6", "space_group": "C2/m", "property": "magnetic ground state among collinear orders", "method": {"name": "r²SCAN+rVV10", "program": "dft", "known_error": "On compounds of Ce, Yb and the actinides in our tests, it told rightly whether a magnet has a net moment or is an antiferromagnet in 29 of 41, and gave moments to 30 of 43 that have no magnetic order. Its competing phases and elements may have used any of our builds. Put on one zero, their energies agreed within 0.13 meV per atom in nine of ten, but about one magnetic run in fifty ended in another state."}, "notes": ["The moments are spins alone, and a site's is that within a sphere whose radius is about 0.4 of its atom's shortest bond.", "A label such as S1 counts that element's sites, in the structure's order.", "The values with spin–orbit coupling rest on a further run, with no atom moved and the spins started along c. All the others leave it out. A small change in an actinide's spin doesn't show that the coupling matters little.", "A partly filled 5f shell has several states in r²SCAN, and a calculation can end in one that is up to 0.1 eV per atom above the lowest, with another gap and another ranking of the magnetic orders.", "The moments on uranium are the spins alone, without the orbital moment, which opposes the spin and is usually as large or larger. The real moments on uranium, and their order, may be quite different, or they may vanish.", "r²SCAN puts the filled 5f levels of uranium too high and the empty ones too low, which can close a gap.", "The ground state's two gaps alone don't show whether spin–orbit coupling has inverted the bands.", "r²SCAN+rVV10 can give a metal moments that are too large, or that the real one lacks, and can choose the wrong order."], "caution": "Some of these results are doubtful; see the notes after them.", "values": {"magnetic_order": "antiferromagnetic", "kind_of_order_is_decided_in_this_method": false, "net_moment_μB_per_formula_unit": 0.0, "site_moments_μB": {"U": [1.91, -1.91], "S1": [0.06, -0.06], "S2": [0.06, -0.06]}, "with_spin_orbit": {"sizes_of_spin_moments_μB": {"U": 1.76}}, "without_it_on_the_same_k_points": {"sizes_of_spin_moments_μB": {"U": 1.91}}, "list_of_orders": [{"order": "the ground state's order (spins opposed in none of the U–U pairs at 3.98 Å and all at 7.76 Å)", "energy_meV_per_magnetic_atom": -0.4}, {"order": "parallel spins", "energy_meV_per_magnetic_atom": 0}, {"order": "spins opposed in 1/3 of the U–U pairs at 3.98 Å and none at 7.76 Å", "energy_meV_per_magnetic_atom": 19.8}, {"order": "spins opposed in 1/3 of the U–U pairs at 3.98 Å and all at 7.76 Å", "energy_meV_per_magnetic_atom": 19.9}, {"order": "spins opposed in all of the U–U pairs at 3.98 Å and all at 7.76 Å", "energy_meV_per_magnetic_atom": 109}]}, "structure": {"cell": {"a": 6.895, "b": 11.962, "c": 7.759, "beta": 106.88}, "sites": [["Li", "2a", 0, 0, 0], ["Tl", "2d", 0, 0.5, 0.5], ["Tl", "4h", 0, 0.16, 0.5], ["U", "4g", 0, 0.3332, 0], ["S", "4i", 0.2788, 0, 0.8076], ["S", "8j", 0.2408, 0.1746, 0.2027]], "relaxed_in": "r²SCAN+rVV10", "starting_structure": "a calculated one from the Alexandria database"}, "ground_state": {"method": "r²SCAN+rVV10", "program": "dft", "energy_above_hull_meV_per_atom": 5}, "notes_on_the_results": {"notes": ["By their coarse meshes of k-points, the list's energies can be several meV off.", "The magnetic order is undecided, since the lowest states are too close to rank with confidence. One of them has a net moment of 4.0 μB per formula unit, and the values are for another. Spins are parallel out to 6.90 Å, and opposed in all of the U–U pairs at 7.76 Å and in all at 7.78 Å. The spins form alternating (001) layers, 7.4 Å apart.", "This is the lowest state found from 14 collinear starts. The list's distances and energies, per U, are from rougher runs with fewer k-points, on the structure relaxed from parallel spins. With the full k-points, and relaxed only where that promised a gain, this state lies 0.4 meV per U below parallel spins. Relaxing this order promised next to no gain, so its structure is the one to which the parallel start relaxed. The list leaves out further states, from +28 up.", "The ground state's bands, in r²SCAN+rVV10, touch or overlap only slightly, and that functional can close a real gap."]}}